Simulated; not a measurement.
{"formula": "FeCl2", "space_group": "C2/m", "property": "the electronic permittivity and Born charges in a chosen functional, on the same structure", "method": {"name": "the electrons' response, starting from the crystal as relaxed in r²SCAN+U+rVV10 (U = 2.5 eV on Fe)", "program": "our DFT code", "settings": {"functional": "pbesol"}, "in_general": "Perturbation theory in the chosen functional, with no U, gives the electrons' response to a uniform field, with local fields and exchange and correlation. The structure and magnetic order stay the ground state's, so a difference between functionals is the electrons' alone. Against about 20 crystals' measurements, the mean permittivity in PBEsol was typically 10% high, in r²SCAN 4% high and in HSE06 2% off, more at narrow gaps. Our DFT code, or in a repeat VASP, gives the permittivity and the Born charges, and our own scripts impose the crystal's symmetry and the charges' sum rule, and take square roots for the indices."}, "values": {"electronic_permittivity_in_PBEsol": null, "refractive_index_in_PBEsol": null, "birefringence_in_PBEsol": null}, "structure": {"cell": {"a": 6.283, "b": 3.543, "c": 6.211, "beta": 110.34}, "sites": [["Fe", "2a", 0, 0, 0], ["Cl", "4i", 0.2529, 0, 0.7629]], "relaxed_in": "r²SCAN+U+rVV10 (U = 2.5 eV on Fe)", "starting_structure": "a calculated one from the Materials Project"}, "notes_on_the_results": {"notes": ["Electronic permittivity: no result. In PBEsol this magnet came out with no gap, or almost none. Its states weren't searched in that functional, so that needn't be the lowest."]}, "run_times": {"this_calculation": ["Our DFT code, PBEsol single point (6 atoms, 128 k-points, spin-polarised): 9 s on 4 vCPUs (AMD EPYC)."]}}